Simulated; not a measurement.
{"formula": "NbWO5", "space_group": "C2/c", "property": "pair of antisites", "of": {"defect": "Nb and W on each other's sites", "charge": 0}, "method": {"name": "r²SCAN+U (U = 3 eV on W) supercell, relaxed in a fixed cell", "program": "dft", "known_error": "It wasn't checked against measurement; in our tests larger cells changed it by up to 0.52 eV, and may change it by more where the two atoms aren't neighbours or leave their sites."}, "notes": ["Only the neutral defect was calculated, though in a crystal with a gap a charged one may cost less.", "The values leave out spin–orbit coupling.", "The remaining notes are on the crystal's structure and ground state.", "The gap in r²SCAN+U may be too narrow, but a U on Mo or W can also open a gap in a crystal that is really a metal.", "The magnetic orders were compared without spin–orbit coupling, which is strong on W, and can change which is lowest.", "r²SCAN+U can choose the wrong magnetic order, or give one to a crystal that really has none.", "A U can give moments to a compound with one d electron that really has none, as it does the metal SrVO₃, and VO₂, whose ions really pair."], "values": {"energy_to_exchange_two_nearby_atoms_eV": null}, "structure": {"cell": {"a": 8.444, "b": 6.241, "c": 7.198, "beta": 115.28}, "sites": [["Nb", "4e", 0, 0.4767, 0.25], ["W", "4a", 0, 0, 0], ["O", "4e", 0, 0.142, 0.25], ["O", "8f", 0.0183, 0.3141, 0.9511], ["O", "8f", 0.2438, 0.032, 0.633]], "relaxed_in": "r²SCAN+U (U = 3 eV on W)", "starting_structure": "a calculated one from the Alexandria database"}, "ground_state": {"method": "r²SCAN+U", "program": "dft", "energy_above_hull_meV_per_atom": 32, "magnetic_order": "antiferromagnetic"}, "notes_on_the_results": {"notes": ["Its energy isn't settled. The crystal itself has a lower form, into which the defect lets it relax. With both atoms back on their own sites, the supercell of 84 atoms relaxes to 6 meV per atom under the crystal, or 0.49 eV in all. There O has moved furthest, by 0.34 Å, and to within 0.1 Å the space group is P1. In a supercell of 84 atoms that repeats every 10.3 Å, the calculation gave 0.43 eV for the exchange of Nb–W (3.82 Å). The swap is set against the supercell relaxed without it, which lies 0.49 eV under the undistorted crystal. The cell's net moment changed by 2.00 μB. A lone swap's energy in this crystal may be very different, so nothing here counts as a value. A learned potential (PET-OMat) gave DFT its first guess."]}, "run_times": {"this_property": ["The learned potential PET-OMat, relaxations of a supercell with an antisite pair (84 atoms, 6 defect positions): 4.4 min on 16 vCPUs (AMD EPYC).", "r²SCAN+U relaxation in a fixed cell, 13 runs (84 atoms, 8 k-points, spin-polarised): from 90 s (6 steps) to 4.7 min (18 steps) on 16 vCPUs (AMD EPYC), summing to 37 min.", "r²SCAN+U single point, 44 runs (spin-polarised): from 30 s (84 atoms, 8 k-points) to 2.1 min (84 atoms, 18 k-points) on 16 vCPUs (AMD EPYC), summing to 47 min.", "r²SCAN+U single point (28 atoms, 24 k-points, spin-polarised): 47 s on 4 vCPUs (AMD EPYC).", "Together these used 24 vCPU-hours.", "Its runs, timed or not, include those on the perfect crystal."]}}